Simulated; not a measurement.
{"material": "amorphous Mg₄₀B₂₁Ti₂₁Zr₁₈", "nominal_atomic_percent": {"B": 21.0, "Mg": 40.0, "Ti": 21.0, "Zr": 18.0}, "how_its_cells_were_made": "The learned potential PET-MAD-S 1.6 cooled 6 melts of about 99 atoms (starting temperature 3000 to 3700 K) at 82 to 100 K/ps, with its pressure corrected to DFT's, to 45% of their starting temperature, and then to 300 K in a few ps. VASP, in r²SCAN at one k-point, without spin, then relaxed each glass's atoms and volume at 0 K. So fast a quench leaves more disorder than a real glass has, and the composition may really crystallise or unmix.", "caution": "Some of these results are doubtful; see the notes after them.", "cells": 6, "density": {"method": "The volume that VASP's r²SCAN gave after the learned potential's quench.", "known_error": "Against 31 measured amorphous metals it was 3% high on average, and its root-mean-square error in a change was 9%.", "g_per_cm3": 3.55}, "resistivity": {"method": "Calculated by the Kubo–Greenwood formula, in r²SCAN without spin, by our plane-wave PAW DFT code, at 500 eV on a shifted 3×3×3 mesh. The formula's delta function is broadened to a half-width of 0.1 eV at 1/e of its height. The cells' conductivities are averaged over the axes and then over the cells. The structure is VASP's relaxed one, with no thermal motion, so the temperature enters only by the Fermi function. Spin–orbit coupling, localisation beyond the cell, and a real sample's impurities, voids and surfaces are left out.", "known_error": "It narrowly missed our bar on 93 measured amorphous metals with under 40% of Mn, Fe and Co. It was about 10% low on average, and the root-mean-square error of the logarithm was 26% (32% among films), against 53% for one constant. By a split made afterwards, the 71 that are based on transition metals give 21% against 28%, with 83% of clearly different pairs in the right order, where our bar is 85%. All ten that measure over 300 µΩ cm came out at 0.4 to 0.7 of that. Only one of the 93 held nitrogen, and none was a boride or phosphide of an early transition metal.", "numerical_tests": "In tests on other cells, a 4×4×4 mesh moved seven resistivities by −2 to +7%. In PBEsol, 200 atoms moved three glasses' by about 1%, and raised a better conductor's by 19%. Our own sum on VASP's matrix elements agreed within 3% in three cells, in r²SCAN and PBEsol.", "cautions": ["Some of these results are doubtful; see the notes after them."], "at_300_k_microohm_cm": 193.0, "its_standard_error_over_the_cells": 4.0, "by_cell_microohm_cm": {"1": 204.0, "2": 189.0, "3": 183.0, "4": 195.0, "5": 203.0, "6": 185.0}, "at_other_broadenings_microohm_cm": {"0.05 eV": 203.0, "0.2 eV": 190.0, "0.4 eV": 184.0}, "notes_on_the_results": {"cautions": ["In cells 5 and 6, the program found no broadening at which the conductivity is level at 300 K.", "Among the checked alloys that were calculated at 100 to 200 µΩ cm, one constant did as well as this method (22%), so a small difference from another such alloy may not be real."]}}, "thermal_conductivity": {"method": "The electrons' part is from the same Kubo–Greenwood sums, in r²SCAN without spin, by our plane-wave PAW DFT code. The vibrations' part is by the harmonic theory of Allen and Feldman, in r²SCAN without spin, by our plane-wave PAW DFT code. That relaxed the atoms of cells 1 and 2 again, and found the force constants by perturbation theory, at 500 eV and Γ with the levels smeared by 0.2 eV. They were interpolated to 4×4×4 wavevectors, and the theory's delta function was given a standard deviation of 0.71 to 0.75 meV. The structure is frozen at every temperature. Anharmonicity and the long free paths of sound waves are left out.", "known_error": "It failed our check on 17 totals from laboratories, with a root-mean-square error of the logarithm of 44%, against 42% for a guess from one resistivity for all. Without one paper's three Fe–Sn films, whose values are indirect, those are 27 and 39%. By a split made afterwards, the seven non-magnetic ones, all bulk glasses of Zr or Pd, give 9 and 15%, but are too few to judge by. The electrons' part has the resistivity's error. In five non-magnetic glasses the vibrations' part was 0.4 to 0.8 of what the measured total leaves after the Wiedemann–Franz law. Only room temperature was compared.", "total_at_300_k_w_per_m_k": 4.3, "electrons_part_at_300_k_w_per_m_k": 3.76, "their_lorenz_number_v2_per_k2": 2.42e-08, "vibrations_part_at_300_k_w_per_m_k": 0.54, "total_by_temperature_w_per_m_k": {"100 K": 1.66, "150 K": 2.37, "200 K": 3.03, "250 K": 3.67, "300 K": 4.3, "400 K": 5.56, "500 K": 6.84, "600 K": 8.14}}, "thermopower": {"method": "The same Kubo–Greenwood sums, in r²SCAN without spin, by our plane-wave PAW DFT code.", "known_error": "It isn't converged in the mesh or the broadening, and halving or doubling that flipped its sign in about a third of 270 alloys. In three papers' nine glasses, eight of them based on Ca or Ga, its sign was right, and its root-mean-square error was 4 µV/K, against 6 for guessing zero. It didn't follow their changes with composition.", "at_300_k_microvolt_per_k": 1.0, "its_standard_error_over_the_cells": 1.0, "at_other_broadenings_microvolt_per_k": {"0.05 eV": 1.7, "0.2 eV": 2.0}}, "density_of_states": {"method": "Our sums over the same levels, in r²SCAN without spin, by our plane-wave PAW DFT code, each broadened by exp(−x²/s²) with s = 0.15 eV, and counting both spins.", "known_error": "It wasn't checked against measurements. A measured Sommerfeld coefficient is larger than the bare one, by the electrons' coupling to vibrations and spins.", "at_the_fermi_level_per_ev_and_atom": 0.67, "bare_sommerfeld_coefficient_mj_per_k2_and_mole_of_atoms": 1.6, "by_depth_below_the_fermi_level_per_ev_and_atom": {"0.5 eV": 0.77, "1 eV": 0.71, "1.5 eV": 0.63, "2 eV": 0.54, "2.5 eV": 0.47, "3 eV": 0.42, "3.5 eV": 0.34, "4 eV": 0.31, "4.5 eV": 0.26, "5 eV": 0.21, "5.5 eV": 0.18, "6 eV": 0.15, "6.5 eV": 0.08, "7 eV": 0.07, "7.5 eV": 0.1, "8 eV": 0.09}}, "thermodynamics": {"method": "Our harmonic sums over the modes of cells 1 and 2, in r²SCAN without spin, by our plane-wave PAW DFT code, at constant volume and with no part for electrons or spins.", "known_error": "They weren't checked against measurements. They leave out anharmonicity, expansion, the glass transition and the configurational entropy.", "heat_capacity_j_per_g_k": {"100 K": 0.304, "150 K": 0.417, "200 K": 0.485, "250 K": 0.528, "300 K": 0.557, "400 K": 0.59, "500 K": 0.608, "600 K": 0.619}, "vibrational_entropy_at_300_k_j_per_k_and_mole_of_atoms": 26.8, "zero_point_energy_mev_per_atom": 47.5}, "notes_on_the_results": {"caution": ["Some or all of this alloy's cells have partly unmixed, into domains about as wide as a cell. So the values can depend on the cell's size, and needn't be a uniform glass's."]}, "run_times": ["r²SCAN ground state and Kubo–Greenwood sums in our DFT code, 6 runs (95 to 102 atoms): 133 to 235 s each on 16 vCPUs (AMD EPYC).", "r²SCAN relaxation, perturbation theory and Allen–Feldman sums in our DFT code, 2 runs (95 to 98 atoms): 492 to 756 s each on 16 vCPUs (AMD EPYC)."]}